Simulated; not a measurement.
{"formula": "La2GdAuO6", "space_group": "P-1", "property": "band gap", "method": {"name": "HSE06, without phonons or spin–orbit coupling, but for the values that name the coupling", "program": "dft", "known_error": "In our one test on a compound with trivalent Cu, Ag or Au, the mixed-valent AgO, HSE06's gap was a few tenths of an eV narrower than the measured one, though it often overstates other metals' gaps between d levels."}, "notes": ["Whether the gap is direct is judged in the zone of the magnetic cell, which is twice as large as the crystal's primitive cell and folds its bands.", "That is with the moments along c, and is only an estimate, since a magnet's band edges may be other states in the two methods.", "The remaining notes are on the crystal's structure and ground state.", "r²SCAN can choose the wrong magnetic order, or give one to a crystal that really has none."], "structure": {"cell": {"a": 3.769, "b": 5.694, "c": 7.332, "alpha": 89.88, "beta": 78.12, "gamma": 89.35}, "sites": [["La", "2i", 0.3967, 0.5285, 0.2657], ["Gd", "1a", 0, 0, 0], ["Au", "1b", 0, 0, 0.5], ["O", "2i", 0.1138, 0.1885, 0.7111], ["O", "2i", 0.1561, 0.7006, 0.6091], ["O", "2i", 0.4825, 0.249, 0.0238]], "relaxed_in": "r²SCAN", "starting_structure": "a calculated one from the Open Quantum Materials Database"}, "values": {"band_gap_eV": 3.42, "gap_type": "indirect", "least_direct_gap_eV": 3.57, "band_gap_with_spin_orbit_eV": 3.4}, "ground_state": {"method": "r²SCAN", "program": "dft", "energy_above_hull_meV_per_atom": 20, "band_gap_eV": 2.19, "band_gap_with_spin_orbit_eV": 2.16, "magnetic_order": "antiferromagnetic"}, "notes_on_the_results": {"notes": ["The gap with spin–orbit coupling is HSE06's, less the 0.02 eV that the coupling takes from the gap in r²SCAN on this structure.", "In hindsight, the test on AgO probably shows no error of HSE06's."]}, "run_times": {"this_property": ["HSE06 single point with band energies (20 atoms, 3×3×3 k-mesh, bands at 9 k-points, spin-polarised): 83 s on 16 vCPUs (Intel Xeon)."]}}